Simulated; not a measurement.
{"molecule": "GaCl(OMe)", "what": "The cross section and rate for the ionisation of chloro(methoxo)gallium by electrons, with its polarisability, in the gas", "formula": "CH3ClGaO", "ligands": {"OMe": "methoxo"}, "about": "Each species is calculated as one molecule in vacuum, in its lowest form found. Molecules are chosen to fill series, and some have never been made.", "series": ["The ions of MCl(OMe), in the gas", "The ions of Ga(OMe)X, in the gas", "The ions of GaClX, in the gas", "The ions of GaClₙ(OMe), in the gas", "The ions of GaCl₂₋ₙ(OMe)ₙ, in the gas"], "method": {"structure": "The lowest form found of the neutral, a doublet, from starts that the learned potential OrbMol-v2 proposed. It was relaxed in ωB97X-D3(BJ), in PySCF.", "cross_section": "The binary-encounter-Bethe (BEB) model of Kim and Rudd (Phys. Rev. A 50, 3954), a formula with no fitted constant, on the binding and kinetic energies of Hartree–Fock orbitals from PySCF 2.15.1. Those are in def2-TZVP. The level with the largest share (98%) of the orbital that ωB97X-D3(BJ)'s ion lacks is moved to ωB97M-V's vertical ionisation energy, as is any that lies above that, and the others keep Hartree–Fock's energies, which are often too deep. The rates depend strongly on those levels, so they're rougher than the peak. It's the total over all the ions that a collision gives, but leaves out excitation followed by autoionisation. Orbitals of like energies are listed together. Atoms beyond Ne have that basis uncontracted, and SBKJC core potentials, after Huo and Kim (Chem. Phys. Lett. 319, 576). Ionisation from those cores is left out.", "on_G₀W₀'s_levels": "The same sum, on ωB97X-D3(BJ)'s orbitals in that basis, with their binding energies from PySCF's G₀W₀ (density-fitted, by analytic continuation), and with no level moved. Each estimates a band of the photoelectron spectrum, without spin–orbit coupling, though beyond about 20 eV a real band often breaks up into satellites. Levels that DFT puts deeper than 40 eV only keep DFT's energies, and are marked so. A level's make-up is Löwdin's, in the free atoms' orbitals. Each spin has levels of its own, which only roughly stand for the ion's multiplets.", "dipole_and_polarisability": "ωB97M-V without its VV10 term, in PySCF, with all electrons in x2c-TZVPPall and diffuse functions. The polarisability is the electronic part alone, from the dipole in small static fields."}, "checks_against_measurements": ["On 13 measured peak cross sections of main-group molecules (etchants, CO2 and halides of Si, Ga, Ge and Sn), BEB on Hartree–Fock's levels is off by a mean of 1.54 Å² (20.6%), and it misses the limits that were set beforehand (20% in values, 50% in their differences, and 85% of those with the right sign). Its mean signed error is -9.8%, and its largest is 3.71 Å². Its differences between related molecules are 38% off, and 10 of the 11 that are clearly not zero have the right sign. On those 13, BEB on G₀W₀'s levels is off by 22.7%, and misses the limits too. On 7 more (alcohols, oxides of nitrogen and C2H2), which are too few to judge, the two are off by 12.5% and 20.6%, or 16.1% and 19.5% with a rough value for SiMe4.", "The rates, and the cross sections away from the peak, aren't checked.", "On 240 measured photoelectron bands up to 20 eV, of 50 small closed-shell molecules with no metal (matched in order), G₀W₀ is off by a mean of 0.24 eV (1.6%) and at most 1.0 eV, which passes the limit of 3% that was set beforehand. On 58 measured first bands of closed shells, many with heavy atoms, G₀W₀ is off by a mean of 0.15 eV (1.3%) and at most 0.5 eV, which passes the limit of 3% that was set beforehand. Radicals' aren't checked.", "On 16 measured polarisabilities (of hydrides, halides, three metallocenes and OsO4), ωB97M-V is off by a mean of 0.31 Å³ (3.6%), which passes the limit of 6% that was set beforehand, as do its trends. It had no case like this one, so this counts as unchecked."], "vertical_ionisation_energy_eV": {"ωB97M-V": 8.87, "PBE0-D3(BJ)": 8.82, "r²SCAN-D4": 8.82, "B2GP-PLYP-D3(BJ)": 8.75, "CCSD(T)": 8.76}, "Hartree–Fock_orbitals_[binding_eV,kinetic_eV,electrons]": [[9.6, 30.2, 1, "moved to the ionisation energy"], [12.1, 48.0, 3], [12.4, 24.2, 2], [12.6, 28.8, 2], [13.0, 45.9, 1], [13.9, 32.8, 1], [14.9, 33.1, 1], [16.4, 40.7, 2], [16.9, 34.1, 2], [17.4, 40.1, 1], [18.1, 41.9, 1], [24.8, 45.9, 2], [28.8, 29.9, 2], [33.0, 343.2, 10], [36.3, 94.1, 2], [124.2, 166.7, 6], [180.2, 88.6, 2], [306.8, 436.0, 2], [559.1, 794.5, 2]], "BEB_cross_section_Å²": {"10 eV": 0.105, "12 eV": 0.29, "15 eV": 1.34, "20 eV": 3.52, "30 eV": 6.65, "50 eV": 9.38, "70 eV": 10.1, "100 eV": 9.95, "200 eV": 8.15, "500 eV": 5.02, "1000 eV": 3.14}, "its_peak": {"eV": 78, "Å²": 10.1}, "BEB_rate_coefficient_for_Maxwellian_electrons_m³_per_s": {"kT = 2 eV": {"value": 2.3e-16, "with_the_methods'_highest_and_lowest_ionisation_energies": [2.3e-16, 2.4e-16]}, "kT = 3 eV": {"value": 1.9e-15, "with_the_methods'_highest_and_lowest_ionisation_energies": [1.9e-15, 1.9e-15]}, "kT = 5 eV": {"value": 1.3e-14, "with_the_methods'_highest_and_lowest_ionisation_energies": [1.3e-14, 1.3e-14]}, "kT = 10 eV": {"value": 6.7e-14, "with_the_methods'_highest_and_lowest_ionisation_energies": [6.7e-14, 6.7e-14]}}, "on_G₀W₀'s_levels": {"G₀W₀_levels_[binding_eV,kinetic_eV,electrons,make-up]": [[8.9, 36.0, 1, "38% Ga 4s, 21% Ga 4p"], [10.9, 54.7, 2, "66% O 2p"], [11.2, 50.2, 1, "54% O 2p"], [11.8, 25.9, 3, "89% Cl 3p"], [11.9, 25.6, 1, "83% Cl 3p"], [11.9, 46.5, 1, "42% O 2p"], [13.3, 37.5, 1, "57% Cl 3p"], [13.9, 38.7, 1, "50% Cl 3p"], [15.4, 37.8, 2, "40% C 2p, 28% O 2p"], [15.7, 33.0, 2, "50% C 2p, 25% H 1s"], [16.5, 42.5, 2, "39% O 2p, 24% C 2p"], [22.3, 55.4, 2, "36% C 2s, 31% H 1s"], [24.5, 110.8, 1, "62% Cl 3s, 26% Ga 3d"], [24.8, 125.1, 1, "59% Cl 3s, 30% Ga 3d"], [27.0, 248.7, 2, "71% Ga 3d, 24% Cl 3s"], [27.1, 348.2, 8, "98% Ga 3d"], [30.8, 78.3, 2, "64% O 2s"], [106.0, 165.6, 6, "100% Ga 3p", "DFT's"], [156.9, 87.9, 2, "100% Ga 3s", "DFT's"], [280.9, 435.6, 2, "99% C 1s", "DFT's"], [523.0, 793.9, 2, "100% O 1s", "DFT's"]], "BEB_cross_section_Å²": {"10 eV": 0.0884, "12 eV": 0.413, "15 eV": 1.77, "20 eV": 4.27, "30 eV": 7.67, "50 eV": 10.5, "70 eV": 11.2, "100 eV": 11.0, "200 eV": 9.04, "500 eV": 5.59, "1000 eV": 3.5}, "its_peak": {"eV": 77, "Å²": 11.2}, "BEB_rate_coefficient_for_Maxwellian_electrons_m³_per_s": {"kT = 2 eV": 2.9e-16, "kT = 3 eV": 2.4e-15, "kT = 5 eV": 1.5e-14, "kT = 10 eV": 7.8e-14}, "agreement": "Its first level, at 8.91 eV, is 1% above ωB97M-V's vertical ionisation energy. Its peak is 11% above that on Hartree–Fock's levels, and its rate at kT = 3 eV is 25% above theirs."}, "in_ωB97M-V": {"dipole_moment_D": 3.0, "mean_polarisability_Å³": 9.81}, "atoms_in_ωB97X-D3(BJ)_Å": "Ga 0.000 0.000 0.000; Cl 0.026 -1.620 -1.425; C -1.931 1.634 1.324; O -1.636 0.604 0.400; H -1.837 1.283 2.358; H -1.285 2.510 1.194; H -2.965 1.945 1.159", "run_times": ["ωB97X-D3(BJ) relaxations of a neutral species, with its vibrations, and its single points in four functionals and with spin–orbit coupling, and its ions at that structure, its Hartree–Fock orbitals and its dipole in small fields, in PySCF (7 atoms): 357 s on 4 vCPUs (AMD EPYC).", "ωB97X-D3(BJ) single points of a neutral and its cation, with the neutral's Hartree–Fock orbitals and G0W0 levels, in PySCF (7 atoms): 74 s on 4 vCPUs (AMD EPYC)."]}